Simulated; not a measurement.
{"formula": "Cs3As", "space_group": "P6_3cm", "property": "relaxed structure and ground state", "method": {"name": "BLYP", "program": "dft", "in_general": "The crystal is relaxed with density functional theory in a plane-wave PAW code, using BLYP, a GGA functional, with spin. DFT starts from a learned potential's guess (PET-MAD or PET-OMat) where that lies near the starting structure, and from the starting structure too where the guess goes far. A few collinear magnetic orders are tried wherever a moment survives, and the relaxation keeps the starting symmetry unless such an order lowers it. All this is at 0 K, for perfectly ordered crystals, without zero-point energy, spin–orbit coupling, a Hubbard U or long-range dispersion forces."}, "structure": {"cell": {"a": 11.515, "c": 11.746}, "sites": [["Cs", "2a", 0, 0, 0], ["Cs", "4b", "1/3", "2/3", 0.0973], ["Cs", "6c", 0.2851, 0, 0.2312], ["Cs", "6c", 0.3765, 0, 0.8909], ["As", "6c", 0.327, 0, 0.5632]], "relaxed_in": "BLYP", "starting_structure": "a measured one from the Crystallography Open Database", "before_relaxation": {"space_group": "P6_3cm", "cell": {"a": 10.783, "c": 11.147}, "sites": [["Cs", "2a", 0, 0, 0], ["Cs", "4b", "1/3", "2/3", 0.1258], ["Cs", "6c", 0.2957, 0, 0.2427], ["Cs", "6c", 0.3669, 0, 0.9112], ["As", "6c", 0.3284, 0, 0.5773]]}}, "values": {"volume_Å3_per_atom": 56.2, "density_g_per_cm3": 3.5, "formation_energy_eV_per_atom": -0.296, "band_gap_eV": 0.0, "magnetic_order": "none"}, "measured": ["Measured at an unlisted temperature: a = 10.783 Å and c = 11.147 Å (Hirt and Deiseroth, Zeitschrift für Kristallographie - New Crystal Structures 218, 6, 2003; COD 8100296). The relaxed volume is 20.2% larger. In the measured cell, the relaxed fractional coordinates put every atom within 0.19 Å of its measured place."], "notes_on_the_results": {"notes": ["Relaxed Cs₃As: space group P6_3cm, 24 atoms in the primitive cell, 56.20 Å³ per atom, 3.50 g/cm³", "Neighbours: Cs1 has 3 As at 3.84 Å [CsAs₃, with angles of 116°]. Cs2 has 3 As at 3.90 Å [CsAs₃ trigonal plane]. Cs3 has 3 As (1 at 3.93 and 2 at 4.06 Å) [CsAs₃, with angles of 107 and 122°]. Cs4 has 4 As (1 at 3.89, 1 at 3.97 and 2 at 4.56 Å) and 7 Cs at 4.13 to 4.52 Å [CsAs₄ tetrahedron, uneven bonds, angles 91 to 129°]. As has 10 Cs (8 at 3.84 to 4.06 and 2 at 4.56 Å).", "Formation energy: −0.296 eV per atom, from bcc Cs (space group Im-3m) and grey As (space group R-3m).", "Magnetism: no moments survive from a start with parallel spins.", "Band gap (BLYP): none, as the valence and conduction bands overlap, by at least 0.11 eV. The density of states at the Fermi level, averaged over about 0.1 eV, is 0.12 per eV per atom."]}, "run_times": {"this_calculation": ["BLYP single point, 3 runs (24 atoms): from 50 s (3×3×3 k-mesh, light settings) to 2.7 min (18 k-points, spin-polarised) on 4 vCPUs (Intel Xeon), summing to 5.1 min.", "BLYP relaxation, 3 runs (24 atoms): from 39 s (4×4×4 k-mesh, 8 steps) to 60 s (4×4×4 k-mesh, 2 steps) on 16 vCPUs, summing to 2.3 min.", "BLYP single point with band energies, 2 runs (24 atoms, 4×4×4 k-mesh): 32 s (bands at 28 k-points) and 34 s (bands at 8 k-points) on 16 vCPUs.", "Together these used 75 vCPU-minutes."]}}